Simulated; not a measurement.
{"film": "amorphous In–Ga–Zn oxide (In:Ga:Zn = 3:1:1)", "defect": "one added H", "method": "Plane-wave PAW DFT in VASP 6.6.1, with the potentials In_d, Ga_d_GW, Zn, O and H, at 450 eV, in a periodic amorphous cell of about 72 metal atoms, made self-consistent at the one k-point (¼, ¼, ¼). Each run begins with a rough one in PBEsol, which in a charged cell gives a BRMIX warning, as it starts from neutral atoms. Every run is a single point at a structure that r²SCAN relaxed in our DFT code, in a cell that a learned potential had quenched. A defect's structure is a minimum from a search about one site. It needn't be the lowest there, nor its charge the stable one. The cell has one defect for about 100 O, and a uniform background cancels any charge. Its O are matched to the perfect film's by the least movement, which also names any vacant site, and a distance from the defect is from the nearest of that site and its H. r²SCAN and LAK are meta-GGAs, and HSE06 is a screened hybrid. A quadrupole coupling, as NMR sees it, is C_Q = eQV_zz/h, where V_zz is the largest principal value in size of the electric field gradient at the nucleus, with the atoms at rest and no spin. η is that tensor's asymmetry, from 0 to 1, and near 1 the sign of C_Q means little. Q is 2.85783 for ²H, −25.58 for ¹⁷O, 772 for ¹¹⁵In, 107 for ⁷¹Ga and 122 for ⁶⁷Zn, in mb (Pyykkö, Mol. Phys. 116, 1328, 2018), the last good to 8%. The cores are frozen, so their polarisation is left out. The atoms described are any H, any hydroxyl's O, the nearest metal to any H on metal and, where electrons are trapped, the nearby metal or pair of metals whose spheres gain most s electrons in r²SCAN. Beside an H, those must also match the metals that hold the electrons in our DFT code. If that leaves no O or no metal, the most changed one is added, which is that within 4 Å whose 1s level the defect moves most, up or down. In, Ga and Zn count as bonded to O within 2.65, 2.35 and 2.5 Å, and to H within 2.45, 2.2 and 2.25, and H to O within 1.3.", "film's_making": "The film is modelled by 8 cubic, periodic and stoichiometric cells of 168 atoms, with no surface and no hydrogen of their own. A learned potential cooled each from a melt, at 10 K/ps from 1,900 to 700 K, at no pressure. r²SCAN relaxed the cells to zero pressure, though a cube keeps a shear stress of about 1 GPa, and aged them: it put a vacancy (neutral, and +2) or a proton at each O, or a hydride beside each metal atom, relaxed, undid that and relaxed again, and kept any form that was over 0.04 eV lower with no O–O or metal–metal bond. A wider search can still find lower ones. A sputtered or ALD film isn't made so, and its structure may differ.", "known_errors": "Against PySCF's r²SCAN with all electrons in 11 small molecules, the gradients at In, Ga and Zn were on average 10 to 12% too small with the usual potentials, and 2 to 4% with semicore ones, which free the next s and p shells. With either they were about 4% too small at O, and 3% too large at H. In four cells of amorphous InGaZnO₄, semicore potentials raised In's by 10%, Ga's by 9% and Zn's by 4%. No value here is corrected for that. In five defects' cells with the usual potentials, a cutoff of 600 eV or four k-points moved an element's in r²SCAN by under 1% on average. No larger cell was tried, and no second code has repeated a film.", "lab_check": "Against seven measured couplings of Zn, Ga and O in crystalline oxides and hydroxides, r²SCAN's median miss was 20%, which misses our bar of 15%, LAK's 20% and HSE06's 18%. r²SCAN's were 20 to 26% too small at three Ga, 43% at the one Zn, and up to 17% too large at three O. With semicore potentials, which we tried afterwards, its median miss was 18%. We found none at In or H, or in a film.", "series": "Quadrupole couplings: added H atoms in amorphous In–Ga–Zn oxide (In:Ga:Zn = 3:1:1)", "cell": {"name": "cell 4, site 114", "atoms_with_no_defect": "In42 Ga14 Zn14 O98", "side_Å": 13.01, "film's_density_g/cm³": 6.27}, "charge": "−1", "hydrogen_is": "a hydroxyl", "atoms_within_4_Å_of_the_defect_or_described_below,_by_their_numbers_in_this_cell,_xyz_in_Å": "H 168: 0.00 0.00 0.00; O 81: -0.46 0.04 -0.86; O 121: 1.49 -0.42 1.33; In 5: 0.02 -1.98 -1.84; O 114: -1.61 -2.19 -0.50; In 18: 0.31 1.33 -2.45; In 10: 2.91 0.09 -0.16; O 127: 2.04 -1.76 -1.16; In 25: -2.84 -0.41 -0.79; O 95: -0.66 1.81 2.35; O 83: -0.28 2.83 -1.11; Zn 60: -1.58 2.67 0.31; In 33: 1.40 1.50 2.35; O 137: 2.21 1.57 -1.54; Zn 66: -1.76 -2.13 1.50; In 28: -2.19 0.29 2.37; O 157: -3.04 1.28 0.51; O 131: 0.16 -0.63 -3.41; Ga 43: 1.43 -1.64 2.74; O 71: -0.26 -2.41 2.78; O 106: 3.10 1.90 0.94; O 70: -2.76 0.35 -2.71; In 7: 1.68 3.51 -0.68", "about_this_form": ["Its H is bonded as at charge +1, and metals nearby trap the two further electrons. Except in Ga-rich films with no In, such forms nearly always lie over their site's form at +1 in HSE06, even with the Fermi level at the conduction edge.", "The film doesn't go back once this defect is undone, so its changes include a lasting rearrangement."], "nuclei": [{"nucleus": "²H of atom 168", "is": "a hydroxyl's H", "neighbours_(and_how_many_O_each_metal_has)": "nearest O at 0.972 and 2.05 Å; its O has In at 2.18 Å (6 O), In at 2.30 Å (6 O), In at 2.42 Å (5 O)", "C_Q_MHz": {"r²SCAN": 0.275, "LAK": 0.274, "HSE06": 0.276}, "η": {"r²SCAN": 0.03, "LAK": 0.03, "HSE06": 0.03}}, {"nucleus": "¹⁷O of atom 81", "is": "a hydroxyl's O", "neighbours_(and_how_many_O_each_metal_has)": "In at 2.18 Å (6 O), In at 2.30 Å (6 O), In at 2.42 Å (5 O); H at 0.972 Å", "from_the_defect_Å": 0.97, "in_the_perfect_film": "Zn at 1.92 Å (4 O), In at 2.06 Å (5 O), In at 2.10 Å (5 O)", "moved_from_there_Å": 1.58, "in_the_perfect_film_in_r²SCAN": {"C_Q_MHz": 4.4, "η": 0.43}, "C_Q_MHz": {"r²SCAN": -6.77, "LAK": -7.09, "HSE06": -6.75}, "η": {"r²SCAN": 0.28, "LAK": 0.26, "HSE06": 0.27}}, {"nucleus": "¹¹⁵In of atom 28", "is": "a metal with a share of the trapped electrons", "neighbours": "O at 2.10, 2.16, 2.27 and 2.47 Å; nearest metal Zn at 2.61 Å", "from_the_defect_Å": 3.24, "in_the_perfect_film": "O at 2.06, 2.07, 2.12, 2.21 and 2.35 Å; nearest metal Zn at 3.06 Å", "moved_from_there_Å": 0.17, "s_electrons_gained_in_r²SCAN": 0.15, "in_the_perfect_film_in_r²SCAN": {"C_Q_MHz": -286, "η": 0.31}, "C_Q_MHz": {"r²SCAN": -403, "LAK": -414, "HSE06": -428}, "η": {"r²SCAN": 0.17, "LAK": 0.15, "HSE06": 0.17}}], "other_atoms_within_4_Å": {"columns": "the atom (and its neighbours), its distance from the defect in Å, C_Q in MHz in the perfect film in r²SCAN, the same here in r²SCAN, LAK and HSE06, and η here in r²SCAN", "rows": ["O 121 (In2Ga) 2.05 4.79 3.94 3.69 4.10 0.86", "In 5 (6 O, was 5 O) 2.70 132 199 199 207 0.31", "O 114 (In2GaZn, was In2Zn2) 2.77 -4.78 4.19 3.97 4.34 0.81", "In 18 (6 O, was 5 O) 2.80 328 169 168 176 0.94", "In 10 (5 O) 2.92 223 190 186 202 0.97", "O 127 (In4) 2.93 1.98 2.57 2.41 2.68 0.31", "In 25 (5 O) 2.97 124 70 72 74 0.78", "O 95 (In3Zn) 3.04 3.42 2.61 2.45 2.80 0.88", "O 83 (In2Zn) 3.06 4.79 4.54 4.20 4.73 0.37", "Zn 60 (5 O) 3.12 19.0 18.1 18.7 18.8 0.62", "In 33 (6 O) 3.12 184 199 198 210 0.71", "O 137 (In4) 3.12 -2.29 -2.83 -2.80 -2.86 0.28", "Zn 66 (3 O, was 4 O) 3.14 -18.1 27.4 28.3 28.4 0.27", "O 157 (In2Zn2) 3.33 2.42 2.22 2.14 2.37 0.52", "O 131 (In3Zn) 3.47 -1.30 1.73 1.63 1.77 0.83", "Ga 43 (5 O, was 4 O) 3.50 24.4 20.5 20.9 21.4 0.12", "O 71 (In2GaZn) 3.69 -3.16 -3.49 -3.40 -3.64 0.60", "O 106 (In3Ga, was In4) 3.76 2.45 4.84 4.59 5.04 0.05", "O 70 (In3Zn) 3.89 2.40 2.51 2.40 2.63 0.72", "In 7 (5 O, was 6 O) 3.95 180 158 156 167 0.69"]}, "run_times": ["r²SCAN ground state, with core levels and field gradients, in VASP, 2 runs (168 to 169 atoms): 841 to 842 s each on 16 vCPUs (AMD EPYC).", "LAK ground state, with core levels and field gradients, in VASP (169 atoms): 1,083 s on 16 vCPUs (Intel Xeon).", "HSE06 ground state, with core levels and field gradients, in VASP (169 atoms): 3,531 s on 16 vCPUs (AMD EPYC)."]}